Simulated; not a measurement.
{"formula": "Ca3SiO5", "space_group": "R3m", "property": "quasiparticle band gap", "method": {"name": "G₀W₀ from r²SCAN, without phonons or spin–orbit coupling", "program": "dft", "known_error": "In our tests on 25 oxides such as SnO₂, CaO and LaAlO₃, G₀W₀ from r²SCAN missed 12 measured band gaps by 0.4 eV on average, either way, and lay 0.3 above 13 edges of absorption."}, "notes": ["Those differ slightly, which adds to the error of any difference between the runs, and can by itself fail a check.", "Excitons absorb light below this gap: by some tens of meV in a covalent semiconductor, by up to several tenths of an eV in an oxide, and by 1 to 4 eV where molecular ions or separate groups, such as NO₂⁻ or VO₄³⁻, hold them.", "The DFT code gives the quasiparticle levels, and our own scripts extrapolate them in plane waves and k-points and interpolate them onto a denser mesh of k-points.", "Coordinates of k are in the reciprocal axes of the conventional cell."], "caution": "Some of these results are doubtful; see the notes after them.", "structure": {"cell": {"a": 7.028, "c": 25.459}, "sites": [["Ca", "9b", 0.158, 0.842, 0], ["Ca", "9b", 0.1745, 0.8255, 0.5463], ["Ca", "9b", 0.1749, 0.8251, 0.7792], ["Si", "3a", 0, 0, 0.2274], ["Si", "3a", 0, 0, 0.4492], ["Si", "3a", 0, 0, 0.6609], ["O", "3a", 0, 0, 0.0656], ["O", "3a", 0, 0, 0.2909], ["O", "3a", 0, 0, 0.3862], ["O", "3a", 0, 0, 0.5955], ["O", "3a", 0, 0, 0.8141], ["O", "3a", 0, 0, 0.9413], ["O", "9b", 0.1256, 0.8744, 0.6833], ["O", "9b", 0.2061, 0.7939, 0.8747], ["O", "9b", 0.2084, 0.7916, 0.1393]], "relaxed_in": "r²SCAN", "starting_structure": "a calculated one from the Materials Project"}, "values": {"band_gap_eV": 6.21, "gap_type": "direct, or nearly so", "valence_top_at": "Γ", "conduction_bottom_at": "Γ", "least_direct_gap_eV": 6.21, "numerical_error_eV": 0.09, "quasiparticle_weight_at_valence_top": 0.78, "quasiparticle_weight_at_conduction_bottom": 0.86, "gap_between_the_same_states_in_r²SCAN_eV": 4.29, "gap_between_the_same_states_with_bare_exchange_eV": 13.4}, "ground_state": {"method": "r²SCAN", "program": "dft", "energy_above_hull_meV_per_atom": 60, "band_gap_eV": 4.29, "magnetic_order": "none"}, "notes_on_the_results": {"notes": ["Other k-points, in another valley or along a flat band, lie so near an edge in energy that whether the gap is direct is too close to tell. Taken at face value, the valence band is 0.03 eV lower at a point near k = (0.14, 0.14, 0) than at Γ.", "On 16 k-points, with the screening and the empty bands cut off at 100 eV, G₀W₀'s gap is an unconverged 5.65 eV. Extrapolating the mesh, from 8 and 16 points, changes that by 0.00 eV. Extrapolating the basis, by runs with harder PAW files and cutoffs of up to 260 eV on a coarser mesh, and by a remainder that is fitted to higher cutoffs in small cells, changes it by +0.56 eV. The numerical error is about ±0.09 eV, mostly from the basis.", "The remaining notes are on the crystal's structure and ground state.", "Another structure of this formula, one from the Materials Project in space group P-1, lies 44 meV per atom below the crystal."]}, "run_times": {"this_property": ["G₀W₀@r²SCAN quasiparticle energies with their ground state, 2 runs (27 atoms, 920 bands, 100 eV screening cutoff): 19 s (4 k-points) and 56 s (2×2×2 k-mesh) on 4 vCPUs (AMD EPYC).", "G₀W₀@r²SCAN quasiparticle energies with their ground state (27 atoms, 16 k-points, 920 bands, 100 eV screening cutoff): 25 s on 16 vCPUs (AMD EPYC).", "G₀W₀@r²SCAN quasiparticle energies with their ground state (27 atoms, 4 k-points, 983 bands, 105 eV screening cutoff): 13 min on 4 vCPUs (AMD EPYC).", "G₀W₀@r²SCAN quasiparticle energies with their ground state (27 atoms, 4 k-points, 1,843 bands, 165 eV screening cutoff): 3.9 min on 16 vCPUs (AMD EPYC).", "G₀W₀@r²SCAN quasiparticle energies with their ground state (27 atoms, 4 k-points, 3,552 bands, 260 eV screening cutoff): 14 min on 60 vCPUs (Intel Xeon).", "r²SCAN single point with band energies (27 atoms, 36 k-points, bands at 2 k-points): 14 s on 4 vCPUs (AMD EPYC).", "Together these used 17 vCPU-hours."]}}